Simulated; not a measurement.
{"formula": "Rb3Ce2YTe6", "space_group": "C2/m", "property": "magnetic ground state among collinear orders", "method": {"name": "r²SCAN+rVV10", "program": "dft", "known_error": "On compounds of Ce, Yb and the actinides in our tests, it told rightly whether a magnet has a net moment or is an antiferromagnet in 29 of 41, and gave moments to 30 of 43 that have no magnetic order. Its competing phases and elements may have used any of our builds. Put on one zero, their energies agreed within 0.13 meV per atom in nine of ten, but about one magnetic run in fifty ended in another state."}, "notes": ["The moments are spins alone, and a site's is that within a sphere whose radius is about 0.4 of its atom's shortest bond.", "The values with spin–orbit coupling rest on a further run, with no atom moved and the spins started along c. All the others leave it out. A small change in Ce's spin doesn't show that the coupling matters little.", "r²SCAN leaves the 4f electron of trivalent Ce at the Fermi level, which can make an insulator a metal. A partly filled 4f shell has several states in r²SCAN, and a calculation can end in one that is up to 0.1 eV per atom above the lowest.", "The moment on Ce is the spin alone, without the orbital moment, which opposes the spin and is usually larger."], "caution": "Some of these results are doubtful; see the notes after them.", "structure": {"cell": {"a": 7.986, "b": 13.833, "c": 8.832, "beta": 107.55}, "sites": [["Rb", "2a", 0, 0, 0], ["Rb", "4g", 0, 0.3307, 0], ["Ce", "4h", 0, 0.1663, 0.5], ["Y", "2d", 0, 0.5, 0.5], ["Te", "4i", 0.2445, 0, 0.7067], ["Te", "8j", 0.2308, 0.3376, 0.7056]], "relaxed_in": "r²SCAN+rVV10", "starting_structure": "a calculated one from the Alexandria database"}, "values": {"magnetic_order": "antiferromagnetic", "kind_of_order_is_decided_in_this_method": true, "net_moment_μB_per_formula_unit": 0.0, "site_moments_μB": {"Ce": [1.05, -1.05]}, "with_spin_orbit": {"sizes_of_spin_moments_μB": {"Ce": 1.04}}, "without_it_on_the_same_k_points": {"sizes_of_spin_moments_μB": {"Ce": 1.05}}, "list_of_orders": [{"order": "spins opposed in all of the Ce–Ce pairs at 4.61 Å and all at 8.83 Å", "energy_meV_per_magnetic_atom": -1.0}, {"order": "the ground state's order (spins opposed in all of the Ce–Ce pairs at 4.61 Å and none at 8.83 Å)", "energy_meV_per_magnetic_atom": -1.0}, {"order": "spins opposed in 2/3 of the Ce–Ce pairs at 4.61 Å and all at 8.83 Å", "energy_meV_per_magnetic_atom": -0.5}, {"order": "spins opposed in 2/3 of the Ce–Ce pairs at 4.61 Å and none at 8.83 Å", "energy_meV_per_magnetic_atom": -0.5}, {"order": "parallel spins", "energy_meV_per_magnetic_atom": 0}]}, "ground_state": {"method": "r²SCAN+rVV10", "program": "dft", "energy_above_hull_meV_per_atom": 2}, "notes_on_the_results": {"notes": ["By their coarse meshes of k-points, the list's energies can be several meV off.", "Spins are opposed in all of the Ce–Ce pairs at 4.61 Å. The spins form alternating (010) layers, 2.3 to 4.6 Å apart.", "This is the lowest state found from 13 collinear starts. The list's distances and energies, per Ce, are from rougher runs with fewer k-points, on the structure relaxed from parallel spins. With the full k-points, and relaxed only where that promised a gain, this state lies 1.0 meV per Ce below parallel spins. Relaxing this order promised next to no gain, so its structure is the one to which the parallel start relaxed. The list leaves out further states, from −0.4 up.", "Beside the open 4f shell of trivalent Ce, the gap in r²SCAN+rVV10 usually opens at the 4f levels, and one of this size was typically a third of HSE06's in our tests."]}}